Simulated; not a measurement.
{"formula": "Ti2Ta3Ge3", "space_group": "P6_3/mcm", "property": "electric field gradients and quadrupole couplings", "method": {"name": "r²SCAN", "program": "dft", "known_error": "In our tests on 74 crystals, 83 quadrupole couplings of various elements lay typically 10% from the measured ones, and within 25% four times in five, though small ones can be far off."}, "notes": ["The gradients are for atoms at rest. Vzz is the tensor's principal value of largest size. A coupling is the size of eQVzz/h, for the isotope's tabulated quadrupole moment Q (Stone, IAEA, INDC(NDS)-0833, 2021).", "Spin–orbit coupling is left out, which can move the gradients at and beside Ta. In our tests it moved some heavy elements' by next to nothing, and Bi's in Bi₂Se₃ by over half."], "caution": "Some of these results are doubtful; see the notes after them.", "values": {"sites": {"Ti": {"Vzz_1e21_V_per_m2": -2.7, "asymmetry": 0.0, "Vzz_axis": "along c (towards a neighbouring Ti)", "isotope": "49Ti", "quadrupole_coupling_size_MHz": 16.1, "highest_NQR_line_MHz": 3.46}, "Ta": {"Vzz_1e21_V_per_m2": 3.73, "asymmetry": 0.45, "isotope": "181Ta", "quadrupole_coupling_size_MHz": 286, "highest_NQR_line_MHz": 60.0}, "Ge": {"Vzz_1e21_V_per_m2": 10.3, "asymmetry": 0.98, "isotope": "73Ge", "quadrupole_coupling_size_MHz": 48.9, "highest_NQR_line_MHz": 7.49}}}, "structure": {"cell": {"a": 7.575, "c": 5.173}, "sites": [["Ti", "4d", "1/3", "2/3", 0], ["Ta", "6g", 0.231, 0, 0.25], ["Ge", "6g", 0.5967, 0, 0.25]], "relaxed_in": "r²SCAN", "starting_structure": "a guess, made by putting other elements into another crystal's structure, and relaxing or resizing it with learned potentials"}, "ground_state": {"method": "r²SCAN", "program": "dft", "energy_above_hull_meV_per_atom": 30, "magnetic_order": "none"}, "notes_on_the_results": {"notes": ["At Ta and Ge, a coarser mesh of k-points may change the gradient by up to a quarter, or by 0.04 × 10²¹ V/m² where it is small.", "Where the asymmetry is near 1, Vzz's sign and axis say little."]}, "run_times": {"this_property": ["r²SCAN single point with electric field gradients (16 atoms, 972 k-points): 15 s on 16 vCPUs (AMD EPYC).", "r²SCAN single point with electric field gradients (16 atoms, 490 k-points): 31 s on 4 vCPUs (AMD EPYC).", "Together these used 6.1 vCPU-minutes."]}}